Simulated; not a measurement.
{"formula": "PdCuAgAu", "space_group": "P4mm", "property": "Mössbauer parameters", "of": {"nucleus": "197Au"}, "method": {"name": "r²SCAN", "program": "dft", "known_error": "Those of linear gold(I) were 11 to 38% too small, and those of square-planar gold(III) up to 1.9 mm/s off, most of all where the measured one is near zero."}, "notes": ["Spin–orbit coupling is left out, which can move the gradients at and beside Au. In our tests it moved some heavy elements' by next to nothing, and Bi's in Bi₂Se₃ by over half."], "structure": {"cell": {"a": 2.896, "c": 7.281}, "sites": [["Pd", "1a", 0, 0, 0], ["Cu", "1b", 0.5, 0.5, 0.2154], ["Ag", "1b", 0.5, 0.5, 0.7335], ["Au", "1a", 0, 0, 0.4486]], "relaxed_in": "r²SCAN", "starting_structure": "a calculated one from the Alexandria database"}, "values": {"sites": {"Au": {"isomer_shift_mm_per_s": null, "quadrupole_splitting_mm_per_s": 0.36, "Vzz_1e21_V_per_m2": 3.44, "asymmetry": 0, "Vzz_axis": "along c"}}}, "ground_state": {"method": "r²SCAN", "program": "dft", "energy_above_hull_meV_per_atom": 31, "magnetic_order": "none"}, "notes_on_the_results": {"notes": ["The parameters are for atoms at rest. Velocities are for the γ ray of 77.3 keV. The splitting has the sign of eQVzz, for the ground level's tabulated quadrupole moment Q of +547 mb (Stone, IAEA, INDC(NDS)-0833, 2021).", "At Au the isomer shift comes out as +0.87 mm/s.", "By Löwdin's projections in the DFT code, Au's d orbitals hold 9.77 electrons, and dxy + dx²−y² − (dxz + dyz)/2 − dz² is −0.01, with z along the axis of Vzz. These counts move charge from anions to cations, so they compare only between sites with like neighbours, and to about 0.03 electron. A positive imbalance makes Vzz more positive, but uneven p orbitals, which aren't counted, often outweigh it.", "The isomer shift is against a source in Pt, from the density at the nucleus by a straight line that is fitted to the measured shifts of 12 sites. It misses those by nearly a fifth of their range, so the shift isn't given as a value."]}, "run_times": {"this_property": ["r²SCAN single point with electric field gradients (4 atoms, 15,884 k-points): 3.0 min on 4 vCPUs (Intel Xeon).", "r²SCAN single point with electric field gradients on a coarser k-mesh as a check (4 atoms, 6,272 k-points): 57 s on 4 vCPUs (Intel Xeon).", "r²SCAN single point (4 atoms, 3,468 k-points): 41 s on 4 vCPUs (AMD EPYC).", "Together these used 19 vCPU-minutes."]}}